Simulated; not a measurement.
{"formula": "Y2RuPd3Si4", "space_group": "P-4m2", "property": "relaxed structure and formation energy", "method": {"name": "r²SCAN", "program": "dft", "known_error": "On alloys and other crystals with few anions or none in our tests, it missed measured formation enthalpies by 0.05 eV per atom and volumes by 1.5% on average. Its competing phases and elements may have used any of our builds. Put on one zero, their energies agreed within 0.13 meV per atom in nine of ten, but about one magnetic run in fifty ended in another state."}, "notes": ["A learned potential took the relaxation's first steps, and DFT finished it. No distortion of lower symmetry was looked for, except any that an order of spins or orbitals brings, so the crystal may be unstable against one.", "The hull is built from a list of measured and predicted phases of these elements, in the same method. Most of those were relaxed by a learned potential and then loosely by DFT, which in a few left the potential's cell as it was.", "In our tests the cohesive energies of 22 transition metals missed by 0.4 eV per atom on average, and a compound carries its elements' errors in proportion.", "The states at the Fermi level are averaged over about 0.1 eV.", "A label such as Pd1 counts that element's sites, in the structure's order.", "Our list of phases has no other structure of this formula, so none was compared."], "values": {"formation_energy_eV_per_atom": -0.969, "energy_above_hull_meV_per_atom": 5, "cohesive_energy_eV_per_atom": 5.52, "band_gap_eV": 0.0, "states_at_fermi_level_per_eV_per_atom": 0.37, "unenhanced_sommerfeld_coefficient_mJ_per_K2_per_mol_of_atoms": 0.88, "density_g_per_cm3": 7.06, "volume_Å3_per_atom": 16.72, "magnetic_order": "none", "dimensions_of_bonding": 3, "is_polar": false, "nearest_neighbours_Å": {"Si–Si": 2.37, "Pd–Si": 2.42, "Ru–Si": 2.42, "Y–Si": 3.12}, "neighbours": {"Y": "8 Si (4 at 3.12 and 4 at 3.13 Å), 2 Ru at 3.22 Å and 6 Pd (2 at 3.22 and 4 at 3.23 Å)", "Ru": "4 Si at 2.42 Å, 4 Pd at 2.89 Å and 4 Y at 3.22 Å", "Pd1": "4 Si at 2.42 Å, 4 Ru at 2.89 Å and 4 Y at 3.22 Å", "Pd2 and Pd3": "4 Si at 2.45 Å, 4 Pd at 2.89 Å and 4 Y at 3.23 Å", "Si1": "1 Si at 2.37 Å, 4 Pd at 2.45 Å and 4 Y at 3.12 Å", "Si2": "1 Si at 2.37 Å, 2 Ru at 2.42 Å, 2 Pd at 2.42 Å and 4 Y at 3.13 Å"}, "lowest_mixture_of_other_formulas": [{"formula": "YPd2Si2", "space_group": "I4/mmm", "share_of_atoms": 0.75, "formation_energy_eV_per_atom": -0.976, "structure_is_from": "the Materials Project"}, {"formula": "YRu2Si2", "space_group": "I4/mmm", "share_of_atoms": 0.25, "formation_energy_eV_per_atom": -0.97, "structure_is_from": "the Materials Project"}], "energy_above_that_mixture_meV_per_atom": 5}, "structure": {"cell": {"a": 4.091, "c": 9.99}, "sites": [["Y", "2g", 0, 0.5, 0.2495], ["Ru", "1a", 0, 0, 0], ["Pd", "1b", 0.5, 0.5, 0], ["Pd", "1c", 0.5, 0.5, 0.5], ["Pd", "1d", 0, 0, 0.5], ["Si", "2g", 0, 0.5, 0.6341], ["Si", "2g", 0, 0.5, 0.8709]], "relaxed_in": "r²SCAN", "before_relaxation": {"source": "a calculated one, made by putting other elements into a structure from the Materials Project or the Crystallography Open Database and relaxing it with the learned potential PET-OMat", "space_group": "P-4m2", "cell": {"a": 4.109, "c": 10.042}, "sites": [["Y", "2g", 0, 0.5, 0.25], ["Ru", "1a", 0, 0, 0], ["Pd", "1b", 0.5, 0.5, 0], ["Pd", "1c", 0.5, 0.5, 0.5], ["Pd", "1d", 0, 0, 0.5], ["Si", "2g", 0, 0.5, 0.6349], ["Si", "2g", 0, 0.5, 0.8707]]}}, "notes_on_the_results": {"notes": ["The formation energy is relative to hcp Y (ferromagnetic in r²SCAN, unlike the real metal; the moments lower that metal by about 40 meV per Y atom), hcp Ru, fcc Pd (ferromagnetic in r²SCAN, unlike the real metal; the moments lower that metal by about 10 meV per Pd atom) and diamond Si.", "No lower state came from starting with parallel or opposed spins."]}, "run_times": {"relaxation_and_ground_state": ["r²SCAN single point, 10 runs: from 10 s (10 atoms, 196 k-points, light settings) to 38 s (20 atoms, 98 k-points, spin-polarised, light settings) on 4 vCPUs (AMD EPYC), summing to 3.3 min.", "r²SCAN single point (20 atoms, 128 k-points, spin-polarised, light settings): 22 s on 16 vCPUs (AMD EPYC).", "r²SCAN relaxation (10 atoms, 256 k-points, 5 steps): 11 s on 16 vCPUs (AMD EPYC).", "r²SCAN single point with band energies (10 atoms, 256 k-points, bands at 148 k-points): 14 s on 16 vCPUs (AMD EPYC).", "Together these used 26 vCPU-minutes."]}}